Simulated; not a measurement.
{"formula": "W", "space_group": "Im-3m", "property": "relaxed structure and ground state", "method": {"name": "vdW-DF-cx", "program": "VASP 6.6.1", "in_general": "The crystal is relaxed with density functional theory in VASP, a plane-wave PAW code, using vdW-DF-cx, a nonlocal van der Waals functional, with spin. DFT starts from a learned potential's guess (PET-MAD or PET-OMat) where that lies near the starting structure, and from the starting structure too where the guess goes far. A few collinear magnetic orders are tried wherever a moment survives, and the relaxation keeps the starting symmetry unless such an order lowers it. All this is at 0 K, for perfectly ordered crystals, without zero-point energy, spin–orbit coupling or a Hubbard U. VASP gives the energies, forces and stresses, and our own optimiser moves the atoms and the cell, with the stress corrected for the finite cutoff."}, "values": {"volume_Å3_per_atom": 15.72, "density_g_per_cm3": 19.42, "formation_energy_eV_per_atom": 0.0, "band_gap_eV": 0.0, "magnetic_order": "none"}, "structure": {"cell": {"a": 3.156}, "sites": [["W", "2a", 0, 0, 0]], "relaxed_in": "vdW-DF-cx", "starting_structure": "a measured one from the Crystallography Open Database", "before_relaxation": {"space_group": "Im-3m", "cell": {"a": 3.165}, "sites": [["W", "2a", 0, 0, 0]]}}, "measured": ["Measured at 298 K: a = 3.165 Å (Dubrovinsky and Saxena, Physics and Chemistry of Minerals, 1997; COD 9006486). The relaxed volume is 0.8% smaller."], "notes_on_the_results": {"notes": ["Relaxed W: space group Im-3m, 1 atom in the primitive cell, 15.72 Å³ per atom, 19.42 g/cm³", "Neighbours: W has 14 W (8 at 2.73 and 6 at 3.16 Å).", "Formation energy: 0.000 eV per atom, from bcc W (space group Im-3m).", "Magnetism: no moments. No lower state came from starting with parallel spins.", "Band gap (vdW-DF-cx): none, so it is a metal. The density of states at the Fermi level, averaged over about 0.1 eV, is 0.43 per eV per atom."]}, "run_times": {"this_calculation": ["VASP, vdW-DF-cx single point, 3 runs (1 atom, light settings): from 9 s (7×7×7 k-mesh, spin-polarised) to 11 s (14×14×14 k-mesh, spin-polarised) on 16 vCPUs, summing to 30 s.", "The learned potential PET-OMat, finite-difference Hessian to precondition DFT's relaxation, 2 runs (1 atom): 11 to 13 s each on 4 vCPUs (AMD EPYC).", "VASP, vdW-DF-cx relaxation, 2 runs (1 atom): 20 s (15×15×15 k-mesh, 2 steps) and 30 s (19×19×19 k-mesh, 3 steps) on 16 vCPUs (AMD EPYC).", "VASP, vdW-DF-cx single point with band energies (1 atom, 14×14×14 k-mesh, bands at 232 k-points): 16 s on 16 vCPUs (AMD EPYC).", "Together these used 27 vCPU-minutes."]}}